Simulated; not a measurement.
{"formula": "CHN5O3", "space_group": "Cc", "property": "lattice thermal conductivity", "of": {"temperature_K": 300}, "method": {"name": "the phonons' Boltzmann equation with three-phonon, four-phonon and isotope scattering, and wave-like tunnelling between branches, on forces from r²SCAN+rVV10", "program": "The DFT code, phono3py 4.13 and FourPhonon 1.3, with our own scripts for the force constants", "known_error": "In our tests near 300 K, some in PBEsol, crystals that were too anharmonic for this method or had imaginary modes came out at 0.3 to 4 times the measured value."}, "notes": ["An element's sites are numbered in the order in which the structure lists them.", "Wavevectors q are in the reciprocal axes of the conventional cell.", "The remaining notes are on the crystal's structure and ground state.", "In a crystal of molecules, the gap in r²SCAN+rVV10 was typically 35 to 45% narrower than by G₀W₀ in our tests."], "caution": "Some of these results are doubtful; see the notes after them.", "structure": {"cell": {"a": 7.875, "b": 8.96, "c": 6.082, "beta": 99.42}, "sites": [["C", "4a", 0, 0.1403, 0], ["H", "4a", 0.0238, 0.3809, 0.2814], ["N", "4a", 0.1802, 0.13, 0.9855], ["N", "4a", 0.2451, 0.399, 0.4515], ["N", "4a", 0.2659, 0.2809, 0.5833], ["N", "4a", 0.3856, 0.4538, 0.3943], ["N", "4a", 0.4322, 0.2542, 0.6141], ["O", "4a", 0.0925, 0.4593, 0.3812], ["O", "4a", 0.2244, 0.027, 0.8769], ["O", "4a", 0.274, 0.2263, 0.0809]], "relaxed_in": "r²SCAN+rVV10", "starting_structure": "a measured one from the Crystallography Open Database"}, "values": {"conductivity_W_per_m_K": null}, "ground_state": {"method": "r²SCAN+rVV10", "program": "dft", "energy_above_hull_meV_per_atom": 694, "magnetic_order": "none"}, "notes_on_the_results": {"notes": ["The conductivity isn't settled, since the calculation gives its phonons a mean width of 11.3% of their frequencies, which is too wide for the method, whose limit is 8%. That width may be the method's error, since the crystal has stiff bonds, with phonons up to 2773 cm⁻¹, and where such bonds swing, as in a molecular ion, this method can overstate four-phonon scattering. Without four-phonon scattering, whose calculated rates are unsure once they are so high, the mean width would be 2.2%. The fitted force constants give no imaginary phonon.", "Much of the heat would pass by tunnelling between modes, which this method overestimates in a crystal of weakly bound layers, chains or molecules. The solution itself came to 1.17 W/(m K), as a mean over directions. That and the figures below may be far off, and count as no values. In our tests, crystals that were too anharmonic mostly came out at 0.4 to 0.9 times their measured conductivities, but CuI at 4 times. The force constants were fitted to the forces in 142 randomly displaced supercells, with Born charges found by perturbation theory with r²SCAN.", "By direction, the solution came to 1.43 W/(m K) along a, 0.96 along b and 1.03 along c, and its principal values are 0.93, 0.96 and 1.62. The lowest lies 22° from c. The lowest isn't settled, since much of it is tunnelling between modes, which this method overestimates across weakly bound layers or chains. The middle principal value, 0.96, may be too high, since 45% of it is tunnelling between modes, which this method overestimates across weakly bound chains or molecules.", "The heat capacity is 1.86 MJ/(m³ K). In displacements as large as classical thermal motion's, the cubic forces are 11% of the harmonic ones. The strongest bonds set that figure, which says little of a loosely held atom. Over all the modes, most of which carry little heat, the phonons' widths are on average 11.3% of their frequencies, and would be 2.2% without four-phonon scattering. Four-phonon collisions make 32% of the scattering of those that carry the heat.", "Half of the heat is carried by phonons below 44 cm⁻¹, and nine tenths below 73, in a spectrum that reaches 2773 and whose widest gap runs from 1615 to 2665. Half is carried by free paths of over 8.7 nm, in modes that hold 0.98% of the heat capacity. Half is carried by phonons that are faster than 2.5 km/s, and half by those that live longer than 3.1 ps. These medians follow whichever modes still carry the heat, so more scattering can raise them.", "By frequency, 12% of the heat is carried below 20 cm⁻¹, and from there, in steps of 10 cm⁻¹, the shares are 13, 14, 29, 13, 7, 5, 1 and 1%, with 5% above 100. By branch, counted from the lowest at each wavevector, the first 6 carry 34, 33, 21, 5, 1 and 1%, and the other 54 together 5%.", "These are the 8 modes with the largest shares of the heat on this mesh of 350 wavevectors, each with its number of equivalent wavevectors, its frequency, speed and lifetime, and their joint share: branch 1 at q = (0, 1/5, 0), ×2, 14 cm⁻¹, 1.8 km/s, 39 ps, 3.0%; branch 2 at q = (1/5, 0, 0), ×2, 17 cm⁻¹, 2.5 km/s, 16 ps, 2.9%; branch 2 at q = (1/5, 1/5, −1/7), ×4, 40 cm⁻¹, 3.4 km/s, 5.4 ps, 2.8%; branch 1 at q = (0, 0, 1/7), ×2, 15 cm⁻¹, 2.2 km/s, 20 ps, 2.7%; branch 1 at q = (1/5, 1/5, 0), ×4, 26 cm⁻¹, 3.3 km/s, 5.0 ps, 2.5%; branch 3 at q = (1/5, 1/5, 0), ×4, 44 cm⁻¹, 3.9 km/s, 3.2 ps, 2.2%; branch 2 at q = (0, 1/5, 1/7), ×4, 21 cm⁻¹, 1.9 km/s, 13 ps, 2.1%; branch 3 at q = (1/5, 0, −1/7), ×2, 40 cm⁻¹, 3.7 km/s, 5.6 ps, 2.1%. The modes nearest Γ also stand for the longer waves that the mesh misses, so their shares, and those of the lowest frequencies, depend on the mesh. The four-phonon rates are sampled at random, so the lifetime and share of a mode that is scattered mostly that way can be far off.", "It would be 43% higher without four-phonon scattering, the same with one isotope of each element, and 1% higher by relaxation times. Tunnelling between modes gives 36% of it, or 0.43 W/(m K), which is left out of the shares of the heat above. Our own correction for the longest sound waves, which phono3py's mesh samples poorly, gives 11% of the conductivity. In grains of 100 nm, whose walls scatter every phonon, it is 1.08 W/(m K), or 92% as much. That includes 0.43 W/(m K) of tunnelling, which was calculated again with the walls' scattering added to the modes' widths. Of the heat in those grains, tunnelling aside, half is carried below 46 cm⁻¹ and nine tenths below 76, and the lowest three branches carry 87%. Tunnelling isn't calculated again for the mean values without four-phonon scattering and with one isotope of each element, but is held at 0.43 W/(m K).", "By the fitted force constants, the lowest optical mode at Γ is 69 cm⁻¹, with 48% of its kinetic energy on N (11% on N3 and 10% on N2) and 45% on O (22% on O3 and 13% on O1); and the lowest mode of the waves that double the cell, at the zone-boundary point q = (1, 0, 0), is 44 cm⁻¹, moving the atoms mostly along a, with 53% of its kinetic energy on N (12% on N5 and 11% on N3) and 37% on O (15% on O3 and 11% on O1). A mode can be low because its atoms are heavy, so these shares needn't show which atom is held most loosely.", "At 300 K its phonons are strongly damped. Heat then also shifts their frequencies, which is left out, and can change the value by a third or more. The widths and the four-phonon share may be too high, and the conductivity too low, since the crystal has stiff bonds, with phonons up to 2773 cm⁻¹, and where such bonds swing, as in a molecular ion, this method can overstate four-phonon scattering. Hydrogen's zero-point motion is large, and its effect on the force constants is left out. In our test, r²SCAN gave LiH 1.5 times its measured conductivity, and NaH 3 times a pressed pellet's.", "A separate calculation of its harmonic spectrum, by frozen waves, found no imaginary mode at its own wavevectors.", "The remaining notes are on the crystal's structure and ground state.", "Its volume ends 6% smaller than in the measured structure from which it began. The calculation leaves out thermal and zero-point expansion."]}, "run_times": {"this_property": ["Drawing of randomly displaced supercells: 5 s on 4 vCPUs (AMD EPYC).", "r²SCAN+rVV10 single point, 118 runs: from 6 s (80 atoms, 4 k-points) to 41 s (80 atoms, 2×2×2 k-mesh) on 16 vCPUs (Intel Xeon), summing to 23 min.", "r²SCAN+rVV10 single point, 28 runs: from 9 s to 25 s (both of those: 60 atoms, 4 k-points) on 4 vCPUs (Intel Xeon), summing to 7.5 min.", "r²SCAN DFPT permittivity and Born charges with their ground state (20 atoms, 45 k-points, further k-points of its own for the field's response): 10 s on 16 vCPUs (Intel Xeon).", "phono3py and FourPhonon, phonon Boltzmann transport with three-phonon scattering and randomly sampled four-phonon processes, after a fit of force constants to given forces (20 atoms, 350 three-phonon q-points): 15 min on 16 vCPUs (AMD EPYC).", "Together these used 11 vCPU-hours."]}}